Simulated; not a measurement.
{"formula": "BaMg3TiN4", "space_group": "Cm", "property": "self-trapping of a carrier as a small polaron", "of": {"carrier": "electron"}, "method": {"name": "r²SCAN supercell at one k-point, searched from several distortions in PBEsol, with the carrier's self-interaction avoided by taking its energy from an orbital of the distorted, neutral cell and its forces from a run with a twentieth of it, and corrected for the cell's size", "program": "VASP 6.6.1, with our DFT code for the permittivities, and pydefect 0.10.1 for the correction", "known_error": "In 34 cases in oxides and halides, of which only three were free holes, it agreed with measurement on whether a carrier traps itself."}, "notes": ["The remaining notes are on the crystal's structure and ground state.", "The gap in r²SCAN is typically 20 to 30% too narrow, by our tests."], "caution": "Some of these results are doubtful; see the notes after them.", "values": {"trapping_energy_eV": null}, "structure": {"cell": {"a": 11.807, "b": 3.516, "c": 8.434, "beta": 134.28}, "sites": [["Ba", "2a", 0, 0, 0], ["Mg", "2a", 0.1848, 0, 0.5553], ["Mg", "2a", 0.3748, 0, 0.1948], ["Mg", "2a", 0.651, 0, 0.8303], ["Ti", "2a", 0.8204, 0, 0.4572], ["N", "2a", 0.2541, 0, 0.8546], ["N", "2a", 0.4044, 0, 0.6183], ["N", "2a", 0.62, 0, 0.3696], ["N", "2a", 0.7781, 0, 0.1967]], "relaxed_in": "r²SCAN", "starting_structure": "a calculated one, made by putting other elements into a structure from the Materials Project or the Crystallography Open Database and relaxing it with the learned potential PET-OMat"}, "ground_state": {"method": "r²SCAN", "program": "our DFT code", "energy_above_hull_meV_per_atom": 0, "magnetic_order": "none"}, "notes_on_the_results": {"notes": ["The supercell has 72 atoms, and its images lie 11.0 Å apart. In that cell, at one mean-value k-point, away from Γ, VASP relaxed three starting distortions with PBEsol, and then with r²SCAN the two lowest that stayed localised. In r²SCAN, at that k-point, the undistorted cell's lowest empty orbital is 73% on Ti, 14% on Ba and 11% on N, counting only what lies within spheres about the atoms, which would miss much of it if it is s-like. The electron's level is the energy of the lowest empty orbital of the distorted, neutral cell.", "The numbers below aren't settled, and the electron may not be trapped at all, since it is spread over many atoms, and bound only by the correction for the cell's size.", "The electron may trap itself, but gains only 0.08 eV over a free one at the conduction-band bottom, which is within this method's error. Its level lies 0.50 eV below that edge, and the distortion costs 0.42 eV of that. In this small cell the electron is on the verge of spreading out, so these numbers are for the lowest-energy structure in which it stayed localised. The true polaron may be a little wider, with a slightly different energy, and its level's depth is less certain than usual.", "24% of its orbital is on one Ti, with 38% in all on three more Ti and 9% on one Ba, up to 7.0 Å away. The first Ti's 4 bonds to N, of 1.89 to 2.01 Å, change by between −0.01 and +0.06 Å.", "These energies already include pydefect's correction for the cell's small size, mostly for the ions' polarisation beyond it. It lowers the electron's energy by 0.19 eV and deepens its level by 0.36 eV, but those parts depend on the supercell, and only the totals belong to the crystal. The correction uses a high-frequency permittivity of 5.7 to 6.1 by axis, and a static permittivity of 14.8 to 17.2 by axis.", "Other starting structures left the electron on a single Ti (one with 4 N neighbours) but with another distortion, 0.03 eV higher (too little to tell which is truly lower). Starting from a distortion around Ba didn't leave the electron there in PBEsol.", "Hopping barrier: not settled, since at a hop's midpoint the carrier spreads too far for this cell to show whether it is still bound."]}, "run_times": {"this_property": ["Our DFT code, r²SCAN single point (9 atoms, 81 k-points): 16 s on 4 vCPUs (Intel Xeon).", "Our DFT code, r²SCAN DFPT Γ-point phonons, permittivity and Born charges with their ground state (9 atoms, 144 k-points, further k-points of its own for the field's response): 22 s on 16 vCPUs (AMD EPYC).", "pydefect, finite-size charge corrections, 5 runs: 2 to 3 s each on 4 vCPUs (AMD EPYC), summing to 11 s."]}}